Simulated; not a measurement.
{"formula": "Sc2V4Cu3C3", "space_group": "C2/c", "property": "orbital make-up of the electronic states", "method": {"name": "r²SCAN, with Löwdin's projections of the states", "program": "our DFT code", "known_error": "In our tests on 61 crystals, our DFT code and VASP agreed within 0.05 eV on a centre and 1 point on a share nine times in ten, but another choice of orbitals often changes a share by 10 to 60% of itself, and typically moves a centre by 0.1 eV, or by 0.3 for an early metal's d and 0.7 for a metal's p."}, "notes": ["Our DFT code projects the states on free atoms' orbitals, made orthogonal by Löwdin's method, and our own script averages over energy, so counts and shares are approximate.", "A shell's centre is the mean energy of the middle 80% of its filled states, over all its element's atoms, and its marks are the means around their 10% and 90% points. Its count includes its share of the bonds, so a formally empty shell has one too.", "Energies are from the Fermi level, and states are counted down to −12 eV, or −17 for Sc 3d, V 3d and C 2p. A shell may have gaps between its marks, so its centre is a mean and needn't be a level. Weight in a distant band can pull a mark far out, and the centre too.", "Densities of states are of both spins, and are converged to about 5%, except beside narrow peaks and in dips. Those at the Fermi level are averaged over about 0.1 eV, so beside a steep edge they take in its tail.", "The rest of the states lies in shells that aren't named, such as most elements' outer s, or in no orbital, as between the atoms. Most metals' empty p shells aren't projected on, so their neighbours' counts and shares take in part of that weight.", "The d shell of Sc is wide enough to take in part of the neighbours' states, so its weight in the filled states and at the Fermi level can be too high."], "structure": {"cell": {"a": 8.948, "b": 5.173, "c": 13.123, "beta": 103.34}, "sites": [["Sc", "8f", 0.04, 0.0797, 0.8823], ["V", "8f", 0.1097, 0.4055, 0.0794], ["V", "8f", 0.2285, 0.4216, 0.4205], ["Cu", "4e", 0, 0.4195, 0.25], ["Cu", "8f", 0.2472, 0.1608, 0.2511], ["C", "4c", 0.25, 0.25, 0], ["C", "8f", 0.0865, 0.2597, 0.5001]], "relaxed_in": "r²SCAN", "starting_structure": "a calculated one from the Open Quantum Materials Database"}, "values": {"filled_shells": {"Sc 3d": {"electrons_per_atom": 1.9, "centre_eV": -2.46, "lower_mark_eV": null, "upper_mark_eV": -0.3}, "V 3d": {"electrons_per_atom": 3.9, "centre_eV": -2.44, "lower_mark_eV": -6.0, "upper_mark_eV": -0.3}, "Cu 3d": {"electrons_per_atom": 9.7, "centre_eV": -3.13, "lower_mark_eV": -3.9, "upper_mark_eV": -2.2}, "C 2p": {"electrons_per_atom": 3.3, "centre_eV": -3.97, "lower_mark_eV": -5.5, "upper_mark_eV": -2.6}}, "states_at_the_fermi_level_per_eV_per_atom": 0.76, "mean_states_per_eV_per_atom_in_ranges_from_the_fermi_level": {"−1.5 to 0 eV": 0.66, "−0.3 to 0 eV": 0.7, "0 to 0.3 eV": 0.68, "0 to 1.5 eV": 0.68}, "shares_at_the_fermi_level_percent": {"V 3d": 57, "Sc 3d": 14, "Cu 3d": 7, "C 2p": 4, "the rest": 18}, "states_at_the_fermi_level_per_eV_per_atom_of_its_element": {"Sc 3d": 0.66, "V 3d": 1.32, "Cu 3d": 0.21, "C 2p": 0.11}}, "ground_state": {"method": "r²SCAN", "program": "our DFT code", "energy_above_hull_meV_per_atom": 42, "magnetic_order": "none"}, "notes_on_the_results": {"notes": ["Part of Sc 3d lies far down, among the s bands, which pull its lower mark down to −7.0 eV, so that isn't given as a value.", "Within 1.5 eV of the Fermi level the density of states, per eV and atom and averaged over about 0.1 eV, is highest (0.89) at −1.00 eV. Within 1.5 eV of the Fermi level it is lowest (0.36) at the lower end of that range."]}, "run_times": {"this_property": ["Our DFT code, r²SCAN single point with density of states (24 atoms, 8×8×8 k-mesh, 15×15×15 k-mesh for the density of states): 5.5 min on 16 vCPUs (Intel Xeon)."]}}